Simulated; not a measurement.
{"formula": "NiThI", "space_group": "C2/m", "property": "electric field gradients and quadrupole couplings", "method": {"name": "r²SCAN+rVV10", "program": "our DFT code", "known_error": "In our tests on 74 crystals, 83 quadrupole couplings of various elements lay typically 10% from the measured ones, and within 25% four times in five, though small ones can be far off."}, "notes": ["The gradients are for atoms at rest. Vzz is the tensor's principal value of largest size. A coupling is the size of eQVzz/h, for the isotope's tabulated quadrupole moment Q (Stone, IAEA, INDC(NDS)-0833, 2021).", "Spin–orbit coupling is left out, which can move the gradients at and beside Th and I. In our tests it moved some heavy elements' by next to nothing, and Bi's in Bi₂Se₃ by over half.", "The gradient at Ni is less sure than the known error says. In our repeats of gradients over 0.3 × 10²¹ V/m² that passed our other checks, our DFT code's and VASP's sizes differed by over a quarter at 17 of 48 sites of Ni and 12 of 44 of Ir, against 4% of all others.", "We haven't compared a gradient at Th with measurement, so the known error doesn't cover it."], "caution": "Some of these results are doubtful; see the notes after them.", "structure": {"cell": {"a": 7.087, "b": 4.172, "c": 11.719, "beta": 98.51}, "sites": [["Ni", "4i", 0.1662, 0, 0.4973], ["Th", "4i", 0.4201, 0, 0.3492], ["I", "4i", 0.293, 0, 0.8515]], "relaxed_in": "r²SCAN+rVV10", "starting_structure": "a calculated one from the Alexandria database"}, "values": {"sites": {"Ni": {"Vzz_1e21_V_per_m2": 9.07, "asymmetry": 0.25, "isotope": "61Ni", "quadrupole_coupling_size_MHz": 35.5, "highest_NQR_line_MHz": 18.0}, "Th": {"Vzz_1e21_V_per_m2": -16.1, "asymmetry": 0.68, "isotope": "229Th", "quadrupole_coupling_size_MHz": 1213, "highest_NQR_line_MHz": 338}, "I": {"Vzz_1e21_V_per_m2": 4.87, "asymmetry": 0.59, "Vzz_axis": "along c", "isotope": "127I", "quadrupole_coupling_size_MHz": 81.0, "highest_NQR_line_MHz": 22.9}}}, "ground_state": {"method": "r²SCAN+rVV10", "program": "our DFT code", "energy_above_hull_meV_per_atom": 7, "magnetic_order": "none"}, "notes_on_the_results": {"notes": ["By Löwdin's projections, I's p orbital along the axis of Vzz holds 1.72 electrons, and the two across it 1.75 each on average. These counts move charge from anions to cations, so they compare only between sites with like neighbours, and to about 0.03 electron. In our tests an imbalance of under 0.2 electron followed the gradient poorly.", "At Ni and Th, a coarser mesh of k-points may change the gradient by up to a quarter, or by 0.04 × 10²¹ V/m² where it is small.", "The remaining notes are on the crystal's structure and ground state.", "The crystal lies 7 meV per atom above another structure of this formula, one from our own calculations in space group C2/m too but with its atoms arranged differently."]}, "run_times": {"this_property": ["Our DFT code, r²SCAN+rVV10 single point with electric field gradients, 2 runs (6 atoms): 38 s (1,200 k-points) and 59 s (2,400 k-points) on 16 vCPUs (Intel Xeon).", "Our DFT code, r²SCAN+rVV10 single point (6 atoms, 576 k-points): 21 s on 16 vCPUs (Intel Xeon).", "Together these used 31 vCPU-minutes."]}}